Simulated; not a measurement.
{"formula": "InTaO3", "space_group": "C2/m", "property": "relaxed structure and formation energy", "method": {"name": "r²SCAN", "program": "dft", "known_error": "On oxides and halides in our tests, it missed measured formation enthalpies by 0.07 eV per atom and volumes by 1% on average. Its competing phases and elements may have used any of our builds. Put on one zero, their energies agreed within 0.13 meV per atom in nine of ten, but about one magnetic run in fifty ended in another state."}, "notes": ["The values with spin–orbit coupling rest on a further run, with no atom moved. All the others leave it out.", "The hull is built from a list of measured and predicted phases of these elements, in the same method. Most of those were relaxed by a learned potential and then loosely by DFT, which in a few left the potential's cell as it was.", "In our tests the cohesive energies of 22 transition metals missed by 0.4 eV per atom on average, and a compound carries its elements' errors in proportion.", "A label such as In1 counts that element's sites, in the structure's order.", "The formation energy is relative to tetragonal In, bcc Ta and O₂ molecules.", "The gap of an oxide of Zn, Cd, In or tetravalent Sn in r²SCAN is often half the real one."], "values": {"formation_energy_eV_per_atom": -2.416, "energy_above_hull_meV_per_atom": 79, "cohesive_energy_eV_per_atom": 6.19, "band_gap_eV": 2.03, "gap_is_direct": false, "least_direct_gap_eV": 2.09, "density_g_per_cm3": 6.72, "volume_Å3_per_atom": 17.0, "magnetic_order": "none", "formation_energy_with_spin_orbit_eV_per_atom": -2.41, "band_gap_with_spin_orbit_eV": 2.02, "least_direct_gap_with_spin_orbit_eV": 2.07, "dimensions_of_bonding": 3, "is_polar": false, "nearest_neighbours_Å": {"Ta–O": 1.86, "In–O": 2.25}, "neighbours": {"In1": "2 O at 2.32 Å (75° apart) [2 more O at 3.19 Å]", "In2": "1 O at 2.25 Å [2 more O at 3.03 Å]", "Ta1": "6 O (2 at 1.87, 2 at 1.99 and 2 at 2.14 Å) [TaO₆ octahedron, uneven bonds, angles 75 to 103°]", "Ta2": "6 O (5 at 1.86 to 2.00 and 1 at 2.27 Å) [TaO₆ octahedron, uneven bonds, angles 76 to 101°]", "O1": "1 Ta at 1.86 Å and 2 In at 2.32 Å", "O2": "3 Ta (2 at 2.14 and 1 at 2.27 Å) and 1 In at 2.25 Å", "O3": "2 Ta at 1.87 and 2.00 Å (177° apart)", "O4": "2 Ta at 1.95 and 1.99 Å (111° apart)"}, "shortest_distances_of_other_pairs_Å": {"Ta–Ta": 3.24, "In–In": 3.67, "In–Ta": 3.69}, "lowest_mixture_of_other_formulas": [{"formula": "Ta2O5", "space_group": "C2/c", "share_of_atoms": 0.467, "formation_energy_eV_per_atom": -3.09, "structure_is_by_analogy": true}, {"formula": "InTaO4", "space_group": "P2/c", "share_of_atoms": 0.4, "formation_energy_eV_per_atom": -2.632, "structure_is_from": "the Materials Project"}, {"formula": "In", "share_of_atoms": 0.133}], "energy_above_that_mixture_meV_per_atom": 79}, "structure": {"cell": {"a": 9.548, "b": 8.367, "c": 8.643, "beta": 100.04}, "sites": [["In", "4g", 0, 0.2198, 0], ["In", "4i", 0.2623, 0, 0.7555], ["Ta", "4h", 0, 0.2975, 0.5], ["Ta", "4i", 0.233, 0, 0.3143], ["O", "4i", 0.125, 0, 0.1135], ["O", "4i", 0.3793, 0, 0.5507], ["O", "8j", 0.1166, 0.1585, 0.41], ["O", "8j", 0.132, 0.3294, 0.7024]], "relaxed_in": "r²SCAN", "before_relaxation": {"source": "a calculated one from the Open Quantum Materials Database", "space_group": "C2/m", "cell": {"a": 9.651, "b": 8.256, "c": 8.045, "beta": 99.31}, "sites": [["In", "4g", 0, 0.2435, 0], ["In", "4i", 0.2551, 0, 0.782], ["Ta", "4h", 0, 0.2979, 0.5], ["Ta", "4i", 0.2367, 0, 0.2988], ["O", "4i", 0.1383, 0, 0.0796], ["O", "4i", 0.3789, 0, 0.5486], ["O", "8j", 0.1164, 0.1597, 0.3968], ["O", "8j", 0.1296, 0.3228, 0.7218]]}}, "notes_on_the_results": {"notes": ["DFT reaches this structure both by itself and after a learned potential has taken the relaxation's first steps. No distortion of lower symmetry was looked for, except any that an order of spins or orbitals brings, so the crystal may be unstable against one.", "Through its 6 O, Ta1 shares edges with 3 Ta, and corners with 2 Ta (Ta–O–Ta 177°). Through its 6 O, Ta2 shares edges with 2 Ta, and corners with 2 Ta (Ta–O–Ta 177°). That count leaves out In.", "Another structure of this formula, one from the Materials Project in space group Pm-3m, lies 131 meV per atom above the crystal.", "No moments survive from a start with parallel spins.", "The band gap is indirect, from a point near k = (0, 0.25, 0.5) to a point near k = (0, 0.45, 0.49). At their nearest, the two edges' k-points lie 0.15 Å⁻¹ apart. The least direct gap lies at a point near k = (0.02, 0.36, 0.48). Here k is in the reciprocal axes of the conventional cell."]}, "run_times": {"relaxation_and_ground_state": ["The learned potential PET-MAD, first guess at the structure, which DFT may not use (20 atoms): 14 s on 4 vCPUs (AMD EPYC).", "r²SCAN single point, 4 runs (20 atoms): from 7 s (18 k-points) to 37 s (128 k-points) on 4 vCPUs (Intel Xeon), summing to 87 s.", "r²SCAN relaxation, 3 runs (20 atoms): from 8 s (18 k-points, 2 steps) to 47 s (30 k-points, 6 steps) on 4 vCPUs, summing to 68 s.", "r²SCAN single point with band energies, 3 runs (20 atoms, 30 k-points): from 14 s (bands at 30 k-points) to 32 s (bands at 90 k-points) on 4 vCPUs, summing to 69 s.", "r²SCAN+SOC single point with band energies (20 atoms, 18 k-points, bands at 14 k-points): 35 s on 4 vCPUs (AMD EPYC 9R45).", "Together these used 18 vCPU-minutes."]}}